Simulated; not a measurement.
{"formula": "LaMnFeP2", "space_group": "I-4m2", "property": "magnetocrystalline anisotropy and orbital moments", "method": {"name": "r²SCAN with spin–orbit coupling, in the projected form, by second variation, summed by tetrahedra", "program": "dft", "known_error": "On 20 ferromagnetic metals in our tests, given their measured structures and orders, it had the measured easy direction for 16 and the anisotropy constant within a factor of two for 10, but another order can reverse its sign. r²SCAN has no unique form for spins that can tilt. On 60 random magnets with small cells, in the DFT code but with smearing, older PAW data and coarser k-meshes, the spin–orbit part in its multicollinear form, which we trust less, differed from the projected form's by a median of 21%, and had the other sign for 6. In the projected form, second variation came within 10% of self-consistent runs for 56 of the 58 of those that had both."}, "notes": ["The anisotropy is for 0 K, and includes the dipolar energy. We haven't tested the orbital moments against measurements.", "The remaining notes are on the crystal's structure and ground state.", "r²SCAN puts the magnetic metals Cr, Fe and Co too low in energy beside many of their compounds, so one that has been made can seem unstable, most of all where that element is among its competing phases.", "r²SCAN can give a metal moments that are too large, or that the real one lacks, and can choose the wrong order."], "caution": "Some of these results are doubtful; see the notes after them.", "values": {"anisotropy_constant_MJ_per_m3": 0.071, "anisotropy_energy_meV_per_magnetic_atom": 0.019, "easy_axis": "[1 −1 0]", "hard_axis": "[110]", "direction_is_clear_of_the_k_point_error": true, "orbital_moments_μB": {"spins along [1 −1 0]": {"Mn": 0.012, "Fe": 0.063}, "spins along c": {"Mn": 0.02, "Fe": 0.06}}}, "structure": {"cell": {"a": 3.862, "c": 11.701}, "sites": [["La", "2a", 0, 0, 0], ["Mn", "2c", 0, 0.5, 0.25], ["Fe", "2d", 0, 0.5, 0.75], ["P", "4e", 0, 0, 0.3616]], "relaxed_in": "r²SCAN", "starting_structure": "a calculated one from the Open Quantum Materials Database"}, "ground_state": {"method": "r²SCAN", "program": "dft", "energy_above_hull_meV_per_atom": 88, "magnetic_order": "antiferromagnetic"}, "notes_on_the_results": {"notes": ["In the calculated order, spins are opposed in half of the Fe–Mn pairs at 2.73 Å and in all of the Fe–Fe pairs at 3.86 Å. The real crystal's pattern can be another.", "Spin–orbit coupling is added to the collinear state by second variation. In r²SCAN the spin moments within atomic spheres are Mn ±3.10, Fe ±2.41 μB. The magnetic atoms are taken to be those of Mn and Fe.", "The easiest direction is [1 −1 0]. Spins along c cost 0.0193 meV per magnetic atom more, and along [110], the hardest, 0.0245. The barrier between the first two is K = 0.071 MJ/m³, to within about 0.017 from the k-points and how they are summed. The order has less symmetry than the crystal, and this is for the domain whose spins are reversed by the shortest step along [1 −1 1] and kept by that along [111].", "In meV per magnetic atom, the energy along c less that along [1 −1 0] is made of −0.032 from spin–orbit coupling in second variation with smearing, +0.009 from removing the smearing and +0.042 from the dipolar fields between the atoms (without a sample's shape). Half the change in each element's spin–orbit energy is La +0.037, Mn −0.104, Fe +0.038, P −0.001. That splits what two elements cause together equally between them, and would add up to the first part if second order were exact.", "Orbital moments are means over a site's atoms, projected on orthogonalised (Löwdin) atomic orbitals, in second variation, and positive where parallel to the atom's spin.", "The elements' parts nearly cancel, so second variation may be far off a self-consistent result.", "The dipolar part is summed over the spin density of the run without spin–orbit coupling. It leaves out each atom's field on itself, taking an atom to be all the points that lie nearest to it. With touching spheres as the atoms, it would be +0.039 meV per magnetic atom, in place of +0.042.", "In its projected form, r²SCAN sees the spin density only along the direction that is being tested, so a tilt of the spins away from that direction has no exchange field.", "The finest k-mesh has 2,048 points. The directions' energies are summed on it by tetrahedra, which have no smearing but converge more slowly with the k-mesh. The density, the spin and orbital moments and the elements' shares have a Gaussian smearing of 0.1 eV. The PAW data and the cutoff, of 561 eV, are the defaults of the DFT code.", "The remaining notes are on the crystal's structure and ground state.", "In its magnetic order, a distortion strains the crystal by up to 0.8%, which is averaged out in the structure that is given."]}, "run_times": {"this_property": ["r²SCAN single point (10 atoms, 256 k-points, spin-polarised): 70 s on 4 vCPUs (Intel Xeon).", "NumPy and SciPy, dipolar sum over the spin density: 6 s on 4 vCPUs (Intel Xeon).", "r²SCAN single point with force-theorem magnetic anisotropy, continued from the converged state, 2 runs (10 atoms, 256 k-points, spin-polarised): 4.1 min and 16 min (2,048-point k-mesh for the non-self-consistent bands) on 4 vCPUs (Intel Xeon).", "Together these used 87 vCPU-minutes."]}}